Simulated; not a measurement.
{"formula": "La2Pd4Al3Sn", "space_group": "P-4m2", "property": "relaxed structure and formation energy", "method": {"name": "r²SCAN", "program": "dft", "known_error": "On alloys and other crystals with few anions or none in our tests, it missed measured formation enthalpies by 0.05 eV per atom and volumes by 1.5% on average. Its competing phases and elements may have used any of our builds. Put on one zero, their energies agreed within 0.13 meV per atom in nine of ten, but about one magnetic run in fifty ended in another state."}, "notes": ["A learned potential took the relaxation's first steps, and DFT finished it. No distortion of lower symmetry was looked for, except any that an order of spins or orbitals brings, so the crystal may be unstable against one.", "The values with spin–orbit coupling rest on a further run, with no atom moved. All the others leave it out.", "The hull is built from a list of measured and predicted phases of these elements, in the same method. Most of those were relaxed by a learned potential and then loosely by DFT, which in a few left the potential's cell as it was.", "In our tests the cohesive energies of 22 transition metals missed by 0.4 eV per atom on average, and a compound carries its elements' errors in proportion.", "The states at the Fermi level are averaged over about 0.1 eV.", "A label such as Pd1 counts that element's sites, in the structure's order.", "The formation energy is relative to double hcp La, fcc Pd (ferromagnetic in r²SCAN, unlike the real metal; the moments lower that metal by about 10 meV per Pd atom), fcc Al and grey Sn.", "Our list of phases has no other structure of this formula, so none was compared.", "r²SCAN puts grey tin, the reference for Sn, about 0.1 eV per atom too far below white tin, the metal (against the real difference in Mehl et al., arXiv:2010.07168). So a metal's formation energy can be about 0.1 eV too high for each Sn atom, as our fit to measured intermetallics also finds, with a wide scatter. That changes its energy above the hull only where elemental Sn is a competing phase."], "structure": {"cell": {"a": 4.479, "c": 10.191}, "sites": [["La", "2g", 0, 0.5, 0.2438], ["Pd", "1a", 0, 0, 0], ["Pd", "1b", 0.5, 0.5, 0], ["Pd", "2g", 0, 0.5, 0.6407], ["Al", "1c", 0.5, 0.5, 0.5], ["Al", "2g", 0, 0.5, 0.8851], ["Sn", "1d", 0, 0, 0.5]], "relaxed_in": "r²SCAN", "before_relaxation": {"source": "a calculated one from the Alexandria database", "space_group": "P-4m2", "cell": {"a": 4.428, "c": 10.533}, "sites": [["La", "2g", 0, 0.5, 0.2469], ["Pd", "1a", 0, 0, 0], ["Pd", "1b", 0.5, 0.5, 0], ["Pd", "2g", 0, 0.5, 0.6434], ["Al", "1c", 0.5, 0.5, 0.5], ["Al", "2g", 0, 0.5, 0.8814], ["Sn", "1d", 0, 0, 0.5]]}}, "values": {"formation_energy_eV_per_atom": -0.883, "energy_above_hull_meV_per_atom": 44, "cohesive_energy_eV_per_atom": 4.71, "band_gap_eV": 0.0, "states_at_fermi_level_per_eV_per_atom": 0.6, "unenhanced_sommerfeld_coefficient_mJ_per_K2_per_mol_of_atoms": 1.43, "density_g_per_cm3": 7.34, "volume_Å3_per_atom": 20.44, "magnetic_order": "none", "formation_energy_with_spin_orbit_eV_per_atom": -0.882, "band_gap_with_spin_orbit_eV": 0.0, "states_at_fermi_level_with_spin_orbit_per_eV_per_atom": 0.61, "dimensions_of_bonding": 3, "is_polar": false, "nearest_neighbours_Å": {"Pd–Al": 2.49, "Pd–Sn": 2.66, "La–Pd": 3.34}, "neighbours": {"La": "8 Pd (4 at 3.34 and 4 at 3.38 Å), 7 Al (4 at 3.43, 2 at 3.44 and 1 at 3.65 Å) and 2 Sn at 3.44 Å", "Pd1 and Pd2": "4 Al at 2.53 Å, 4 Pd at 3.17 Å and 4 La at 3.34 Å", "Pd3": "3 Al (1 at 2.49 and 2 at 2.66 Å), 2 Sn at 2.66 Å and 4 La at 3.38 Å", "Al1": "4 Pd at 2.66 Å, 4 Sn at 3.17 Å and 4 La at 3.44 Å [distorted cuboctahedron]", "Al2": "5 Pd (1 at 2.49 and 4 at 2.53 Å) and 5 La (4 at 3.43 and 1 at 3.65 Å)", "Sn": "4 Pd at 2.66 Å, 4 Al at 3.17 Å and 4 La at 3.44 Å [distorted cuboctahedron]"}, "shortest_distances_of_other_pairs_Å": {"Al–Al": 3.94}, "lowest_mixture_of_other_formulas": [{"formula": "PdAl", "space_group": "P2_13", "share_of_atoms": 0.45, "formation_energy_eV_per_atom": -0.926, "structure_is_from": "the Materials Project"}, {"formula": "La2Pd2Sn", "space_group": "P4/mbm", "share_of_atoms": 0.25, "formation_energy_eV_per_atom": -0.951, "structure_is_by_analogy": true}, {"formula": "LaPd2Al3", "space_group": "P6/mmm", "share_of_atoms": 0.15, "formation_energy_eV_per_atom": -0.877, "structure_is_from": "the Materials Project"}, {"formula": "La3PdSn2", "space_group": "Pnma", "share_of_atoms": 0.15, "formation_energy_eV_per_atom": -0.939, "structure_is_from": "Alexandria"}], "energy_above_that_mixture_meV_per_atom": 44}, "notes_on_the_results": {"notes": ["No lower state came from starting with parallel or opposed spins."]}, "run_times": {"relaxation_and_ground_state": ["The learned potential PET-MAD, first guess at the structure, which DFT may not use (10 atoms): 18 s on 4 vCPUs (AMD EPYC).", "r²SCAN single point, 8 runs (10 atoms): from 10 s (192 k-points, light settings) to 34 s (192 k-points, spin-polarised, light settings) on 4 vCPUs (AMD EPYC), summing to 2.6 min.", "r²SCAN single point, 4 runs (20 atoms, spin-polarised, light settings): from 15 s (98 k-points) to 27 s (96 k-points) on 16 vCPUs (AMD EPYC), summing to 92 s.", "r²SCAN relaxation, 2 runs (10 atoms): 10 s (196 k-points, 4 steps) and 17 s (432 k-points, 5 steps) on 16 vCPUs (AMD EPYC).", "r²SCAN single point with band energies (10 atoms, 216 k-points, bands at 115 k-points): 14 s on 16 vCPUs (AMD EPYC).", "r²SCAN single point with density of states (10 atoms, 147 k-points, 1,176-point k-mesh for the density of states): 13 s on 16 vCPUs (AMD EPYC).", "r²SCAN+SOC single point with density of states (10 atoms, 147 k-points, 1,176-point k-mesh for the density of states): 39 s on 16 vCPUs (AMD EPYC).", "Together these used 61 vCPU-minutes."]}}